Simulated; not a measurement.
{"formula": "BiInRuO6", "space_group": "P-31c", "property": "magnetic moments under pressure", "method": {"name": "r²SCAN, from cells of slightly less and more volume with the shape and atoms relaxed, at 0 K", "program": "dft", "known_error": "In our tests of r²SCAN on three strongly magnetic metals, the net moment's fall with pressure was within 12% of the measured one in two of them, but three times too small in YFe₂, and in 29 crystals whose d ln m/d ln V was 1 or more, another meta-GGA found no magnetic order in half, and typically differed by a factor of two in the rest."}, "notes": ["The values leave out spin–orbit coupling.", "The remaining notes are on the crystal's structure and ground state.", "Without a U, r²SCAN can turn an insulating oxide or halide with moments into a metal.", "The magnetic orders were compared without spin–orbit coupling, which is strong on Ru, and can change which is lowest.", "r²SCAN can give a metal moments that are too large, or that the real one lacks, and can choose the wrong order."], "caution": "Some of these results are doubtful; see the notes after them.", "values": {"log_moment_slope_with_log_volume": null, "hydrostatic_bulk_modulus_GPa": 103}, "structure": {"cell": {"a": 5.369, "c": 9.269}, "sites": [["Bi", "2b", 0, 0, 0], ["In", "2c", "1/3", "2/3", 0.25], ["Ru", "2d", "2/3", "1/3", 0.25], ["O", "12i", 0.0288, 0.3728, 0.6326]], "relaxed_in": "r²SCAN", "starting_structure": "a calculated one from the Alexandria database"}, "ground_state": {"method": "r²SCAN", "program": "dft", "energy_above_hull_meV_per_atom": 81, "magnetic_order": "ferromagnetic"}, "notes_on_the_results": {"notes": ["With 2% less and more volume (steps of 0.02 in ln V), and the shape and atoms relaxed, in the same magnetic order, the pressure changes by +2.24 and −1.89 GPa, which is a bulk modulus of 103 GPa. Each 1% of volume changes a by 0.16% and c by 0.68%.", "The integral of the spin density's size, which is 0.28 μB per atom, changes by +1.97% when squeezed and by −3.55% when stretched. Those make no single slope, as where the spin state changes. The squeezed side alone gives a d ln m/d ln V of −0.99 and the stretched side −1.77, and neither counts as a result."]}, "run_times": {"this_property": ["r²SCAN relaxation in a fixed cell, 5 runs (18 atoms, 486 k-points, spin-polarised): from 21 s (3 steps) to 60 s (2 steps) on 16 vCPUs, summing to 3.7 min."]}}